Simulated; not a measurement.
{"formula": "YbBO3", "space_group": "R-3c", "property": "effective masses", "method": {"name": "r²SCAN without spin–orbit coupling or phonons, as the bare bands' conductivity masses, averaged over each edge's carriers at 300 K", "program": "The DFT code and BoltzTraP2 26.3.1", "known_error": "We have no test on magnets or on bands as narrow as its electrons', whose masses depend strongly on the functional, and whose real carriers often hop as small polarons."}, "notes": ["A carrier's mass is the harmonic mean over directions.", "The distance to the next band is the least at one k-point, among the states within 0.1 eV of the edge.", "The masses are averaged over magnetic domains.", "Spin–orbit coupling on its heavy atoms can change the masses markedly.", "The moments are held in their order, which a real crystal may have lost at 300 K. Another order, even of nearly the same energy, can halve or double a heavy mass.", "Values are capped at 50 mₑ. A heavier mass is only rough, and the interpolation's noise can make it far too light.", "The remaining notes are on the crystal's structure and ground state.", "The measured crystal that matches it was made under high pressure, and may be only metastable at normal pressure.", "A real form can lie above another if it is made at high pressure or temperature. DFT can also misrank two forms, as r²SCAN puts rutile above anatase, and hcp Co above bcc.", "r²SCAN binds trivalent Yb too weakly, by about 0.6 eV for each Yb atom beyond its usual error, and divalent YbCl₂ by 0.4, in our tests against measurement. It also puts Yb's filled 4f levels too high, which narrows the gap of a compound of divalent Yb or closes it.", "Beside the open 4f shell of trivalent Ce, Eu or Yb, the gap in r²SCAN usually opens at the 4f levels, and was 4 to 8 times too narrow in our tests on five oxides.", "r²SCAN can choose the wrong magnetic order, or give one to a crystal that really has none."], "caution": "Some of these results are doubtful; see the notes after them.", "values": {"electron_mass_mₑ": "over 50", "electron_masses_by_direction_mₑ": {"in the ab plane": "over 50", "along c": "over 50"}, "electron_density_of_states_mass_mₑ": 34, "effective_density_of_conduction_states_at_300_K_per_cm3": 5.1e+21, "distance_to_the_next_conduction_band_of_its_spin_eV": 0.0, "hole_mass_mₑ": 2.7, "hole_masses_by_direction_mₑ": {"in the ab plane": 2.4, "along c": 3.9}, "hole_density_of_states_mass_mₑ": 4.5, "effective_density_of_valence_states_at_300_K_per_cm3": 2.4e+20, "distance_to_the_next_valence_band_of_its_spin_eV": 0.0}, "structure": {"cell": {"a": 4.923, "c": 16.308}, "sites": [["Yb", "6b", 0, 0, 0], ["B", "6a", 0, 0, 0.25], ["O", "18e", 0.2798, 0, 0.25]], "relaxed_in": "r²SCAN", "starting_structure": "a calculated one from the Materials Project"}, "ground_state": {"method": "r²SCAN", "program": "dft", "energy_above_hull_meV_per_atom": 35, "magnetic_order": "antiferromagnetic", "kind_of_order_is_decided_in_this_method": false}, "notes_on_the_results": {"notes": ["Electrons: 59 mₑ in the ab plane and 130 along c, with a harmonic mean of 73. Their density-of-states mass, with all bands and valleys, is 34.5 mₑ. Two bands of one spin meet at the edge, to within 5 meV.", "Two bands of one spin meet at the valence top, to within 5 meV.", "HSE06 puts a band edge in another valley, so the masses may differ from these.", "The gap of these bands, 0.78 eV, is well under HSE06's, 4.52, so their edges may be other states than the real ones, or have other shapes.", "The magnetic cell is twice as large as the crystal's primitive cell. That folds the bands, so the next band can be the same one, brought from another wavevector.", "The remaining notes are on the crystal's structure and ground state.", "The crystal lies 35 meV per atom above another structure of this formula, one built by analogy with a form of ErBO₃, in space group C2/c.", "The magnetic order is undecided, since the lowest states are too close to rank with confidence.", "The gap depends on the order: in r²SCAN and on the same k-points, another state, with a net moment of 1.0 μB per formula unit, has a gap that is 0.16 eV narrower.", "In its magnetic order, a distortion strains the crystal by up to 1.0% and shifts atoms by up to 0.02 Å, which is averaged out in the structure that is given."]}, "run_times": {"this_property": ["r²SCAN single point with band energies, 6 runs (20 atoms, 216 k-points, spin-polarised): from 4.0 min (bands at 1 k-point) to 5.6 min (bands at 269 k-points) on 16 vCPUs (AMD EPYC), summing to 29 min.", "BoltzTraP2, band interpolation and Boltzmann transport (20 atoms, 16 bands, 555 irreducible k-points): 11 s on 4 vCPUs (AMD EPYC).", "Together these used 7.7 vCPU-hours."]}}